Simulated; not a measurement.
{"formula": "SrGa2(P2O7)2", "space_group": "P-1", "property": "Seebeck coefficient against doping and temperature", "of": {"carriers": "electrons"}, "method": {"name": "Boltzmann equation at a constant relaxation time, on r²SCAN's bands with spin–orbit coupling", "program": "The DFT code and BoltzTraP2 26.3.1", "known_error": "In our only tests with gaps over 1 eV in r²SCAN, on three oxides and TiCoSb, whose gaps reach 2.2 eV, it fell short of all 14 measured coefficients, typically by a third."}, "notes": ["BoltzTraP2 interpolated the bands from 258 k-points that symmetry leaves distinct, and misses further points near the edges by about 2 meV.", "Each mass is that of one parabolic band with as many electrons and the same conductivity or Seebeck coefficient.", "The values without an axis are for grains of all orientations side by side. In so low a symmetry the axes are the conductivity's principal ones, which are found anew at each doping and temperature.", "While one sign of carrier conducts, the coefficient depends on how the relaxation time changes with energy, and not on its length. The second set of values has scattering in proportion to the density of states, which in doped crystals missed measurements by more, nearly always falling short, and sometimes had the wrong sign.", "The highest power factor is sought among the dopings of 10¹⁷ to 10²¹ per cm³ that give the coefficient the carriers' own sign, and leave the Fermi level within 0.5 eV of the gap.", "Doping only moves the Fermi level in the static crystal's bands, which is crude at 10²¹ per cm³. Phonon drag and polarons are left out, and whether the crystal can be so doped or so heated isn't calculated.", "The remaining notes are on the crystal's structure and ground state.", "The gap in r²SCAN is typically 20 to 30% too narrow, by our tests."], "caution": "Some of these results are doubtful; see the notes after them.", "values": {"net_doping_per_cm3": [1e+18, 1e+19, 1e+20, 1e+21], "seebeck_coefficient_microvolt_per_K": {"300 K": [-405, -214, -69, null], "600 K": [-496, -300, -126, null], "900 K": [-549, -352, -168, null]}, "seebeck_coefficient_with_scattering_by_density_of_states_microvolt_per_K": {"300 K": [-356, -171, -44, null], "600 K": [-446, -252, -87, null], "900 K": [-498, -302, -122, null]}, "seebeck_coefficient_by_axis_microvolt_per_K": {"best conducting": {"300 K": [-405, -215, -70, null], "600 K": [-496, -300, -126, null], "900 K": [-550, -353, -169, null]}, "second": {"300 K": [-406, -215, -70, null], "600 K": [-496, -301, -126, null], "900 K": [-550, -354, -170, null]}, "third": {"300 K": [-405, -214, -69, null], "600 K": [-494, -299, -124, null], "900 K": [-546, -349, -164, null]}}, "conductivity_over_relaxation_time_1e18_per_ohm_m_s": {"300 K": [0.055, 0.55, 5.2, null], "600 K": [0.053, 0.53, 5.1, null], "900 K": [0.051, 0.51, 5.0, null]}, "conductivity_over_relaxation_time_by_axis_1e18_per_ohm_m_s": {"best conducting": {"300 K": [0.059, 0.59, 5.6, null], "600 K": [0.057, 0.57, 5.5, null], "900 K": [0.056, 0.55, 5.4, null]}, "second": {"300 K": [0.056, 0.56, 5.4, null], "600 K": [0.055, 0.54, 5.3, null], "900 K": [0.053, 0.53, 5.1, null]}, "third": {"300 K": [0.05, 0.49, 4.7, null], "600 K": [0.048, 0.48, 4.6, null], "900 K": [0.046, 0.46, 4.4, null]}}, "fermi_level_above_the_conduction_band_bottom_eV": {"300 K": [-0.06, 0.01, 0.15, null], "600 K": [-0.17, -0.04, 0.13, null], "900 K": [-0.3, -0.12, 0.11, null]}, "conductivity_mass_in_electron_masses": {"300 K": [0.51, 0.52, 0.54, null], "600 K": [0.53, 0.53, 0.55, null], "900 K": [0.55, 0.55, 0.57, null]}, "seebeck_mass_in_electron_masses": {"300 K": [0.5, 0.5, 0.51, null], "600 K": [0.51, 0.51, 0.52, null], "900 K": [0.51, 0.51, 0.52, null]}, "highest_power_factor_over_relaxation_time_1e10_W_per_m_K2_s": {"300 K": 2.9, "600 K": 8.1, "900 K": 14}, "doping_at_that_power_factor_per_cm3": {"300 K": 3e+19, "600 K": 9e+19, "900 K": 2e+20}, "seebeck_coefficient_at_that_power_factor_microvolt_per_K": {"300 K": -131, "600 K": -136, "900 K": -139}, "gap_of_these_bands_eV": 5.51}, "structure": {"cell": {"a": 4.741, "b": 7.08, "c": 7.732, "alpha": 90.03, "beta": 87.32, "gamma": 73.15}, "sites": [["Sr", "1a", 0, 0, 0], ["Ga", "1b", 0, 0, 0.5], ["Ga", "1e", 0.5, 0.5, 0], ["P", "2i", 0.0362, 0.3766, 0.2434], ["P", "2i", 0.384, 0.2342, 0.6961], ["O", "2i", 0.0961, 0.1836, 0.3372], ["O", "2i", 0.117, 0.6453, 0.9235], ["O", "2i", 0.1777, 0.103, 0.7008], ["O", "2i", 0.1912, 0.4525, 0.6455], ["O", "2i", 0.317, 0.4319, 0.2072], ["O", "2i", 0.3748, 0.8154, 0.4429], ["O", "2i", 0.4896, 0.2433, 0.8809]], "relaxed_in": "r²SCAN", "starting_structure": "a guess, made by putting other elements into another crystal's structure, and relaxing or resizing it with learned potentials"}, "ground_state": {"method": "r²SCAN", "program": "dft", "energy_above_hull_meV_per_atom": 0, "magnetic_order": "none"}, "notes_on_the_results": {"notes": ["The bands have a gap of 5.51 eV, against a gap of 5.51 eV without spin–orbit coupling.", "Within 0.3 eV of their bottom, the conduction bands have minima at Γ (one valley).", "A null Seebeck coefficient at one doping is where the Fermi level would lie over 0.5 eV beyond the gap, which wasn't calculated."]}, "run_times": {"this_property": ["r²SCAN+SOC single point with band energies, 3 runs (21 atoms, 40 k-points): from 33 s (bands at 71 k-points) to 56 s (bands at 145 k-points) on 16 vCPUs (AMD EPYC), summing to 2.1 min.", "BoltzTraP2, band interpolation and Boltzmann transport (21 atoms, 11 bands, 258 irreducible k-points): 6 s on 4 vCPUs (AMD EPYC).", "BoltzTraP2, band interpolation and search for valleys (21 atoms, 11 bands, 258 irreducible k-points): 4 s on 4 vCPUs (AMD EPYC).", "Together these used 35 vCPU-minutes."]}}